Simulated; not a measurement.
{"formula": "CaF2", "space_group": "Fm-3m", "property": "sound speeds, the Debye temperature, and rough estimates of the thermal conductivity", "method": {"name": "Christoffel's equation for sound, starting from the crystal as relaxed in RPBE", "program": "dft", "run_in": "RPBE", "by_quantity": ["Debye temperature, longitudinal speed of sound, transverse speed of sound: RPBE, from the elastic constants"], "in_general": "The elastic constants, from strained cells in the ground state's own method, give the speeds and the Debye temperature. Cahill's model gives the conductivity of a glass, and Slack's formula a rough one for the crystal, with no scattering calculated and the anharmonicity guessed from Poisson's ratio. In our test on 51 measured crystals, with r²SCAN's elastic constants, Slack's was typically off by a factor of 2.6, either way. The ground state's own program gives the stresses. Our own scripts fit the elastic constants to them, and apply the published formulas."}, "structure": {"cell": {"a": 5.611}, "sites": [["Ca", "4a", 0, 0, 0], ["F", "8c", 0.25, 0.25, 0.25]], "relaxed_in": "RPBE", "starting_structure": "a measured one from the Crystallography Open Database"}, "values": {"longitudinal_sound_speed_of_a_polycrystal_in_km/s": 6.12, "shear_sound_speed_of_a_polycrystal_in_km/s": 3.33, "Debye_mean_of_the_sound_speeds_in_km/s": 3.65, "highest_sound_speed_in_any_direction_in_km/s": 6.88, "lowest_sound_speed_in_any_direction_in_km/s": 2.79, "acoustic_impedance_of_a_polycrystal_in_MRayl": 18.0, "Debye_temperature_from_the_elastic_constants_in_K": 444, "least_lattice_thermal_conductivity_at_300_K_by_Cahill's_model_in_W/(m_K)": 1.02, "lattice_thermal_conductivity_at_300_K_by_Slack's_formula_in_W/(m_K)": 9.6}, "notes_on_the_results": {"notes": ["Sound, from the elastic constants by the DFT code's RPBE: in a polycrystal 6.12 km/s lengthwise and 3.33 in shear, from a bulk modulus of 66.3 GPa, a shear modulus of 32.6 GPa and a density of 2.94 g/cm³. Its acoustic impedance is 18.0 MRayl.", "The three waves' speeds in km/s are 6.88, 2.79 and 2.79 along a. Over all directions they range from 2.79 to 6.88.", "Debye temperature: 444 K, from a mean speed of 3.65 km/s, which is over the single crystal's directions and weights the slowest waves most.", "Cahill's model gives 1.02 W/(m K) at 300 K for the conductivity that its lattice would have as a glass, which is roughly the least that it could have.", "Slack's formula gives 9.6 W/(m K) at 300 K, for 3 atoms in the primitive cell and a Grüneisen parameter of 1.70, which is only guessed from Poisson's ratio, 0.29. No scattering of phonons was calculated."]}, "run_times": {"this_calculation": ["RPBE relaxation in a fixed cell for the elastic constants, 2 runs (3 atoms, 432 k-points, 2 steps): 5 to 9 s each on 4 vCPUs (Intel Xeon)."]}}